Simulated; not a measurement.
{"material": "amorphous Ge₃₅Sn₁₂S₅₃", "family": "infrared chalcogenide glasses", "design": {"base": "S", "second": "Ge", "second_percent": 35, "third": "Sn", "third_percent": 12, "fourth": null, "fourth_percent": 0}, "nominal_atomic_percent": {"Ge": 35.0, "S": 53.0, "Sn": 12.0}, "method": "One cell of this glass, which learned potentials quenched from the melt and DFT then relaxed. One cell's values scatter about the glass's. The melts were cooled under a load, which was chosen to bring six trial glasses near their measured densities. So fast a quench leaves more disorder than a real glass has, and the composition may really crystallise or unmix. VASP then calculated the cells in r²SCAN+rVV10 at one k-point, without spin. A cell counts as relaxed if no force is over 0.15 eV/Å. A learned potential proposes how the ions follow a strain or a field, and directions in which it slides are pinned. That can leave one cell's modulus a fifth too high. The moduli are Voigt's averages, an upper bound. Neighbours are counted within 0.4 Å of the sum of their covalent radii but not across four-membered rings, and their means are over the atoms. The mean bond length averages each kind of bond's median. The formation energy is from the elements' crystals and molecules, whose runs had their own cutoff and k-meshes, with no correction. The electrons' responses are plain r²SCAN's. The spectrum is of independent electrons on a finer mesh, with the empty bands raised by HSE06's shift. Tauc's line is fitted where α is 100,000 to 400,000 per cm. The index is at 1550 nm, from that spectrum alone. The index leaves out the defects' absorption, below the Tauc gap or under 0.25 eV in r²SCAN. A nearly gapless cell's index can be a fifth from the others'.", "check_against_measurements": {"summary": "Against measurements on chalcogenide films and glasses, this method's mean error, and its root-mean-square error in a change, were: density 3% low and 4% (32 cases, and 1 with no value); Young's modulus 14% low and 20% (32 cases); index 7% high and 11% (18 cases); dielectric constant κ 4% high and 24% (8 cases, and 2 with no value); Tauc gap 22% low and 29% (27 cases). Over amorphous materials of all sorts, they were 1% high and 2% for 50 bond lengths, and 1% high and 13% for 53 coordination numbers. Between like materials the Tauc gap did no better than predicting no change. There were too few cases to judge dielectric constant κ. No formation energy or thermal conductivity was compared.", "properties": {"density": {"bar": "met", "least_change_taken_as_resolved": "10%"}, "Young's modulus": {"bar": "missed, with an error in a change of 20%, against a bar of 13% and 44% for predicting no change", "least_change_taken_as_resolved": "22%"}, "refractive index": {"bar": "missed, with an error in a change of 11%, against a bar of 3.5% and 22% for predicting no change", "least_change_taken_as_resolved": "13%"}, "mean bond length": {"bar": "missed, with an error in a change of 2.7% among films, against a bar of 2% and 22% for predicting no change", "least_change_taken_as_resolved": "4%"}, "mean coordination number": {"bar": "missed, with an error in a change of 13% (15% among films), against a bar of 10% and 69% for predicting no change", "least_change_taken_as_resolved": "17%"}}, "failed": {"Tauc gap, between like materials": "an error in a change of 29%, against a bar of 9% and 24% for predicting no change"}}, "atoms_in_the_cell": {"Ge": 35, "S": 53, "Sn": 12}, "density_g_per_cm3": 3.838, "youngs_modulus_gpa": 33.281, "mean_coordination": 2.86, "mean_bond_length_angstrom": 2.407, "formation_energy_ev_per_atom": -0.248, "static_dielectric_constant": 21.975, "refractive_index": 2.968, "tauc_gap_ev": 1.049, "bulk_modulus_gpa": 23.81, "shear_modulus_gpa": 13.134, "electronic_dielectric_constant": 8.618, "hse06_gap_between_levels_at_gamma_ev": 1.527, "failures": [], "structure_from_the_learned_potential": {"cubic_cell_side_angstrom": 13.457, "positions_angstrom": {"Ge": [[4.393, 2.964, 1.87], [5.778, 1.194, 10.122], [6.542, 8.736, 1.982], [3.24, 4.717, 7.848], [9.306, 13.003, 2.883], [10.56, 0.129, 5.935], [7.407, 5.578, 4.364], [5.653, 5.562, 11.433], [6.747, 6.852, 7.457], [12.068, 8.825, 10.201], [0.165, 11.384, 4.022], [5.652, 6.663, 2.98], [11.705, 12.1, 2.485], [13.439, 6.984, 6.186], [11.844, 2.55, 3.906], [0.356, 5.143, 3.788], [13.203, 3.19, 12.512], [0.092, 2.715, 6.571], [1.736, 10.365, 12.343], [6.158, 10.198, 5.856], [6.224, 13.274, 7.554], [5.909, 1.68, 4.923], [10.694, 1.543, 9.725], [12.872, 8.678, 1.491], [4.875, 3.135, 11.526], [3.35, 7.033, 3.721], [6.999, 3.684, 5.977], [5.28, 5.149, 1.098], [10.805, 0.67, 13.201], [5.303, 8.689, 11.776], [13.25, 12.48, 9.42], [12.415, 4.765, 9.721], [3.25, 6.829, 6.231], [11.605, 10.151, 7.222], [2.54, 0.76, 10.338]], "S": [[3.84, 0.803, 4.897], [7.617, 7.439, 9.356], [8.84, 2.958, 6.907], [7.587, 13.43, 9.327], [4.354, 12.947, 10.732], [11.783, 6.754, 1.408], [4.98, 1.588, 8.008], [12.822, 2.569, 10.117], [12.984, 5.585, 11.739], [6.795, 10.446, 11.178], [3.231, 9.502, 10.765], [10.288, 8.399, 11.654], [4.632, 1.818, 13.364], [1.89, 11.657, 2.313], [8.845, 0.108, 0.639], [0.1, 8.978, 3.607], [0.382, 5.326, 8.09], [11.471, 7.966, 6.794], [1.702, 0.201, 8.38], [9.15, 5.25, 3.021], [10.518, 10.414, 9.178], [2.888, 2.958, 10.405], [7.113, 4.89, 13.3], [4.847, 9.733, 0.786], [8.299, 6.987, 5.883], [12.565, 0.085, 0.94], [7.17, 13.33, 5.529], [3.884, 5.841, 12.968], [7.495, 10.468, 3.007], [8.17, 8.1, 0.567], [5.879, 4.767, 7.647], [10.815, 2.899, 12.925], [1.182, 0.258, 11.993], [11.556, 0.287, 8.049], [4.955, 11.436, 7.657], [0.168, 10.833, 7.762], [10.72, 13.241, 11.176], [10.314, 5.357, 9.495], [5.032, 8.204, 6.91], [1.775, 8.398, 6.986], [1.336, 8.432, 0.292], [4.314, 10.533, 4.437], [10.672, 11.229, 5.542], [2.249, 5.662, 2.396], [11.296, 10.211, 1.175], [3.678, 6.225, 9.516], [13.047, 3.409, 2.274], [9.787, 1.855, 3.449], [1.754, 3.628, 5.026], [13.121, 10.531, 11.49], [11.78, 3.972, 5.584], [12.833, 0.778, 4.884], [6.369, 2.018, 2.75]], "Sn": [[8.622, 3.058, 1.344], [2.763, 12.133, 6.189], [10.368, 5.996, 12.375], [7.819, 9.947, 8.845], [2.03, 1.834, 3.182], [1.612, 7.647, 9.622], [8.592, 3.35, 9.408], [8.951, 10.333, 12.807], [5.408, 11.953, 2.586], [9.829, 7.849, 2.722], [3.106, 12.67, 13.335], [2.626, 9.297, 2.442]]}}, "structure_relaxed_by_dft": {"cubic_cell_side_angstrom": 13.483, "positions_angstrom": {"Ge": [[4.264, 3.088, 1.856], [6.457, 1.119, 10.307], [6.579, 8.799, 1.936], [2.619, 3.922, 8.405], [9.332, 13.012, 2.937], [10.429, 0.159, 5.932], [7.38, 5.591, 4.216], [5.821, 6.127, 11.272], [6.884, 6.871, 7.425], [12.185, 8.777, 10.134], [0.366, 11.505, 3.866], [5.554, 6.742, 2.91], [11.762, 12.19, 2.454], [0.146, 7.016, 6.27], [11.758, 2.673, 3.864], [0.357, 5.313, 3.706], [13.019, 2.902, 12.872], [0.002, 2.745, 6.493], [1.885, 10.396, 12.321], [6.058, 10.166, 6.087], [6.189, 13.287, 7.552], [5.828, 1.845, 4.966], [10.54, 1.49, 9.699], [12.95, 8.729, 1.494], [4.73, 3.477, 11.588], [3.264, 7.103, 3.89], [7.11, 3.765, 5.934], [5.24, 5.207, 0.981], [10.572, 0.572, 13.157], [5.405, 8.688, 11.87], [13.26, 12.592, 9.344], [12.484, 4.47, 10.021], [3.375, 6.687, 6.78], [11.613, 10.221, 7.143], [2.639, 0.741, 10.341]], "S": [[3.727, 1.03, 5.078], [7.997, 7.312, 9.251], [8.916, 2.987, 6.911], [7.84, 13.035, 8.988], [4.536, 13.103, 10.756], [11.842, 6.806, 1.469], [5.354, 1.715, 8.269], [12.707, 2.265, 10.352], [13.085, 5.313, 12.021], [6.892, 10.325, 11.172], [3.388, 9.268, 10.817], [10.512, 8.347, 11.706], [4.536, 1.954, 13.356], [2.029, 11.711, 2.147], [8.691, 0.007, 0.729], [0.226, 9.101, 3.59], [0.354, 5.062, 8.344], [11.618, 8.039, 6.611], [1.778, 0.253, 8.373], [9.189, 5.298, 2.933], [10.592, 10.403, 9.166], [2.521, 3.017, 10.632], [7.049, 5.068, 13.085], [4.942, 9.642, 0.562], [8.158, 7.202, 5.634], [12.459, 0.049, 0.725], [6.978, 13.376, 5.39], [3.835, 5.523, 12.675], [7.514, 10.51, 3.022], [8.279, 8.143, 0.604], [5.926, 4.854, 7.5], [10.59, 2.829, 12.96], [1.379, 0.121, 12.032], [11.575, 0.446, 7.953], [4.778, 11.561, 7.687], [0.125, 11.063, 7.549], [10.367, 13.177, 11.124], [10.476, 5.277, 9.664], [5.101, 8.281, 7.343], [1.791, 8.373, 7.336], [1.322, 8.446, 0.228], [4.275, 10.482, 4.55], [10.464, 11.262, 5.585], [2.28, 5.757, 2.35], [11.332, 10.24, 1.218], [3.593, 5.937, 9.239], [13.037, 3.494, 2.219], [9.704, 1.95, 3.372], [1.692, 3.753, 4.984], [13.349, 10.519, 11.285], [11.758, 4.103, 5.55], [12.713, 0.867, 4.815], [6.239, 2.177, 2.779]], "Sn": [[8.511, 3.096, 1.31], [2.703, 12.223, 6.072], [10.489, 5.955, 12.533], [7.949, 9.906, 8.804], [1.953, 1.935, 3.192], [1.605, 7.447, 9.865], [8.552, 3.488, 9.387], [9.122, 10.289, 12.793], [5.545, 12.208, 3.112], [9.905, 7.911, 2.788], [3.487, 12.763, 13.245], [2.7, 9.298, 2.34]]}}, "run_times": ["melt and quench on a learned NEP in LAMMPS, and an anneal on PET-MAD-S 1.6, 6 runs (100 atoms): 1,233 to 1,385 s each on 4 vCPUs (Intel Xeon).", "r²SCAN+rVV10 relaxation in VASP, 6 runs (100 atoms): 643 to 1,353 s each on 16 vCPUs (AMD EPYC).", "r²SCAN response to a field in VASP, 4 runs (100 atoms): 1,093 to 2,224 s each on 16 vCPUs (AMD EPYC, Intel Xeon).", "r²SCAN+rVV10 force constants in VASP, 4 runs (100 atoms): 337 to 765 s each on 16 vCPUs (AMD EPYC, Intel Xeon).", "r²SCAN+rVV10 elastic constants in VASP, 6 runs (100 atoms): 909 to 1,121 s each on 16 vCPUs (AMD EPYC, Intel Xeon).", "HSE06 levels in VASP, 4 runs (100 atoms): 138 to 397 s each on 16 vCPUs (AMD EPYC).", "r²SCAN optical spectrum in VASP, 4 runs (100 atoms): 415 to 881 s each on 16 vCPUs (AMD EPYC, Intel Xeon)."]}